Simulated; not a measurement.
{"formula": "Zn(NH3)2Cl", "space_group": "C2/c", "property": "orbital make-up of the electronic states", "method": {"name": "r²SCAN+rVV10, with Löwdin's projections of the states", "program": "our DFT code", "known_error": "In our tests on 61 crystals, our DFT code and VASP agreed within 0.05 eV on a centre and 1 point on a share nine times in ten, but another choice of orbitals often changes a share by 10 to 60% of itself, and typically moves a centre by 0.1 eV, or by 0.3 for an early metal's d and 0.7 for a metal's p."}, "notes": ["Our DFT code projects the states on free atoms' orbitals, made orthogonal by Löwdin's method, and our own script averages over energy, so counts and shares are approximate.", "A shell's centre is the mean energy of the middle 80% of its filled states, over all its element's atoms, and its marks are the means around their 10% and 90% points. Its count includes its share of the bonds, so a formally empty shell has one too.", "What a shell has below the lowest energy that is counted, as in the 2s bands of N, O and F, is left out, so its count can be short.", "In our tests against measurement (in arXiv:1505.05245 and arXiv:2007.11150), r²SCAN put the d states of Zn and Cd 1.6 to 3.2 eV too high.", "Energies are from the Fermi level, and states are counted down to −12 eV, or −17 for Zn 3d. A shell may have gaps between its marks, so its centre is a mean and needn't be a level. Weight in a distant band can pull a mark far out, and the centre too.", "Densities of states are of both spins, and are converged to about 5%, except beside narrow peaks and in dips. Those at the Fermi level are averaged over about 0.1 eV, so beside a steep edge they take in its tail."], "caution": "Some of these results are doubtful; see the notes after them.", "structure": {"cell": {"a": 8.863, "b": 15.675, "c": 3.631, "beta": 111.94}, "sites": [["Zn", "4e", 0, 0.0595, 0.25], ["N", "8f", 0.1828, 0.1456, 0.4626], ["H", "8f", 0.1323, 0.1997, 0.5295], ["H", "8f", 0.2182, 0.3687, 0.2883], ["H", "8f", 0.2658, 0.3353, 0.7329], ["Cl", "4e", 0, 0.6993, 0.25]], "relaxed_in": "r²SCAN+rVV10", "starting_structure": "a calculated one from the Alexandria database"}, "values": {"filled_shells": {"Zn 3d": {"electrons_per_atom": 10.0, "centre_eV": -6.33, "lower_mark_eV": -7.0, "upper_mark_eV": -5.3}, "N 2p": {"electrons_per_atom": 4.4, "centre_eV": -6.44, "lower_mark_eV": -8.0, "upper_mark_eV": -2.6}, "H 1s": {"electrons_per_atom": 0.4, "centre_eV": -7.5, "lower_mark_eV": -8.1, "upper_mark_eV": -5.8}, "Cl 3p": {"electrons_per_atom": 5.7, "centre_eV": -1.68, "lower_mark_eV": -2.4, "upper_mark_eV": -1.1}}, "states_at_the_fermi_level_per_eV_per_atom": 0.036, "mean_states_per_eV_per_atom_in_ranges_from_the_fermi_level": {"−1.5 to 0 eV": 0.14, "−0.3 to 0 eV": 0.029, "0 to 0.3 eV": 0.023, "0 to 1.5 eV": 0.02}, "shares_at_the_fermi_level_percent": {"N 2p": 12, "Cl 3p": 2, "Zn 3d": 2, "the rest": 84}, "states_at_the_fermi_level_per_eV_per_atom_of_its_element": {"Zn 3d": 0.006, "N 2p": 0.022, "H 1s": 0.0, "Cl 3p": 0.006}}, "ground_state": {"method": "r²SCAN+rVV10", "program": "our DFT code", "energy_above_hull_meV_per_atom": 70, "magnetic_order": "none"}, "notes_on_the_results": {"notes": ["Averaged over about 0.1 eV, the curve that gives the ranges' means has 0.001 at its own Fermi level, so the figures at the Fermi level depend much on how the states are smeared and sampled.", "Within 1.5 eV of the Fermi level the density of states, per eV and atom and averaged over about 0.1 eV, is highest (0.41) at the lower end of that range. Unaveraged, it is under 0.002, as in a gap or a very light band, from about −0.17 to +0.17 eV.", "The rest of the states lies in shells that aren't named, such as most elements' outer s, or in no orbital, as between the atoms. At the Fermi level it is so large that the named shells are a poor description. Most metals' empty p shells aren't projected on, so their neighbours' counts and shares take in part of that weight.", "The remaining notes are on the crystal's structure and ground state.", "The ground state's bands, in r²SCAN+rVV10, touch or overlap only slightly, and that functional can close a real gap."]}, "run_times": {"this_property": ["Our DFT code, r²SCAN+rVV10 single point with density of states (20 atoms, 10×10×10 k-mesh, 19×19×19 k-mesh for the density of states): 71 s on 16 vCPUs (AMD EPYC)."]}}